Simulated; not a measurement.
{"formula": "CdZnSe2", "space_group": "Pmn2_1", "property": "point defect", "of": {"defect": "interstitial Se"}, "method": {"name": "HSE06 supercell at one k-point, with the atoms held where r²SCAN+rVV10 left them after a search in PBEsol, and corrected for its size", "program": "VASP 6.6.1, with our DFT code for the band gap and the permittivities, and pydefect 0.10.1 for the correction", "known_error": "This sort of defect wasn't checked systematically, but donors' levels deeper than 0.1 eV were 0.3 eV from measured ones on average, and anion vacancies' 0.5 eV."}, "notes": ["Charges from +2 to −2 were calculated, in a supercell of 48 atoms whose images lie 9.9 Å apart. There, at one mean-value k-point, away from Γ, VASP relaxed 16 defect structures with PBEsol, and then, with r²SCAN+rVV10, the best at each charge that the defect held. A relaxation stops, often at its first step in the second functional, once it is predicted to gain under 4 meV more in the first or 8 meV in the second, and that gain is counted. One that runs out of steps may have up to 50 meV left. The size correction (after Kumagai and Oba) uses a static permittivity of 9.4 to 9.8 by axis.", "Each charge's spin was chosen at a k-point that splits degenerate levels, and in PBEsol unless another came close there, so a higher one may be the true one. Only its likeliest places were calculated, so a lower one may have been missed. Only the nearest neighbours are listed, so longer bonds may be left out.", "The remaining notes are on the crystal's structure and ground state.", "The gap in r²SCAN+rVV10 is typically 20 to 30% too narrow, by our tests."], "structure": {"cell": {"a": 4.119, "b": 7.26, "c": 6.751}, "sites": [["Cd", "2a", 0, 0.0935, 0], ["Zn", "2a", 0, 0.4228, 0.4973], ["Se", "2a", 0, 0.1042, 0.6106], ["Se", "2a", 0, 0.4351, 0.1325]], "relaxed_in": "r²SCAN+rVV10", "starting_structure": "a calculated one from the Alexandria database"}, "values": {"host_band_gap_eV": 1.85, "stable_charges": [1, 0], "transition_levels": [{"charges": "+1/0", "above_valence_band_eV": 0.24, "below_conduction_band_eV": 1.61}]}, "ground_state": {"method": "r²SCAN+rVV10", "program": "our DFT code", "energy_above_hull_meV_per_atom": 17, "magnetic_order": "none"}, "notes_on_the_results": {"notes": ["VASP then ran HSE06 on three of the defect's structures and on the perfect cell, with the atoms held. Those are the states that were stable in r²SCAN or might become so, and the hybrid hasn't tested any other charge. The valence-band top is the perfect cell's highest level, moved by r²SCAN's step from its k-point to the true top, and the gap of 1.8 eV is HSE06's by our DFT code.", "As the Fermi level rises through the gap, the defect's charge goes from +1 to 0. (+1/0) lies 0.24 eV above the valence-band top and 1.61 eV below the conduction-band bottom. No negative state was found to be stable in the gap.", "Counting from the valence-band top, the study from r²SCAN+rVV10's energies, in the same gap, has (+1/0) at 0.25 eV.", "At a charge of 0, it has 1 Zn at 2.37 Å, 1 Se at 2.43 Å and 1 Cd at 2.75 Å, and one Se atom has moved 1.2 Å away from it. At a charge of +1, with one unpaired electron and 69% of the atoms' spin on two Se, it has 1 Se at 2.36 Å, 2 Zn at 2.43 to 2.88 Å and 1 Cd at 2.87 Å, and one Se atom has moved 1.2 Å away from it.", "The remaining notes are on the crystal's structure and ground state.", "Another structure of this formula, one built by analogy in space group I-42d, lies 13 meV per atom below the crystal."]}, "run_times": {"this_property": ["Our DFT code, r²SCAN single point, 2 runs (8 atoms): 6 s (54 k-points) and 13 s (180 k-points) on 4 vCPUs (AMD EPYC).", "Our DFT code, r²SCAN single point with band energies, 3 runs (8 atoms): from 7 s (54 k-points, bands at 4 k-points) to 16 s (108 k-points, bands at 4 k-points) on 4 vCPUs (AMD EPYC), summing to 36 s.", "Our DFT code, HSE06 single point (8 atoms, 108 k-points): 83 s on 16 vCPUs (AMD EPYC).", "Our DFT code, r²SCAN DFPT Γ-point phonons, permittivity and Born charges with their ground state (8 atoms, 128 k-points, further k-points of its own for the field's response): 2.5 min on 16 vCPUs (AMD EPYC).", "pydefect, finite-size charge corrections, 17 runs: 2 to 3 s each on 4 vCPUs (AMD EPYC), summing to 35 s.", "Its runs, timed or not, include those on the perfect crystal, and the semilocal search for the defect's structures."]}}